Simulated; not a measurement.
{"formula": "KLaTeSe", "space_group": "R3m", "property": "refractive index and optical absorption", "method": {"name": "r²SCAN+rVV10 by independent particles, moved to HSE06's gap, without excitons, local fields, phonons or spin–orbit coupling", "program": "dft", "known_error": "In our tests on 54 crystals with direct gaps over 1.2 eV, it missed the refractive index measured below the gap by 3% on average, while Abbe numbers were about a quarter too high, and absorption near the edge was often only half the measured."}, "notes": ["If p, d or f levels of Te form a band edge, spin–orbit coupling mixes them, which can shrink the spread between polarisations. r²SCAN+rVV10 misplaces the f levels of La, so the transitions from or to them are unreliable.", "The onsets share the error of HSE06's gap. In our tests on 150 semiconductors to which it gave 1 to 4 eV, HSE06 missed the measured gap by 0.3 eV on average, and was up to about 1 eV too narrow in ionic ones.", "Coordinates of k are in the reciprocal axes of the conventional cell.", "The remaining notes are on the crystal's structure and ground state.", "The gap in r²SCAN+rVV10 is typically 20 to 30% too narrow, by our tests.", "With spin–orbit coupling a gap in r²SCAN+rVV10 is usually too narrow, so it needn't be nearer the real one than the gap without."], "caution": "Some of these results are doubtful; see the notes after them.", "values": {"refractive_index_at_long_wavelengths": 2.36, "electronic_permittivity": 5.56, "refractive_index_at_589_nm": 2.57, "refractive_index_at_589_nm_by_polarisation": {"across c": 2.65, "along c": 2.42}, "birefringence_at_long_wavelengths": 0.142, "birefringence_at_589_nm": 0.222, "abbe_number": null, "onset_of_direct_absorption_at_1_per_μm_eV": 2.92, "onset_above_band_gap_eV": 0.55, "onset_of_direct_absorption_at_10_per_μm_eV": 3.08, "direct_absorption_at_589_nm_per_μm": 0, "efficiency_of_an_ideal_solar_cell_0.5_μm_thick_by_direct_absorption_percent": 4.3}, "structure": {"cell": {"a": 4.542, "c": 23.478}, "sites": [["K", "3a", 0, 0, 0], ["La", "3a", 0, 0, 0.4899], ["Te", "3a", 0, 0, 0.2363], ["Se", "3a", 0, 0, 0.7576]], "relaxed_in": "r²SCAN+rVV10", "starting_structure": "a calculated one from the Alexandria database"}, "ground_state": {"method": "r²SCAN+rVV10", "program": "dft", "energy_above_hull_meV_per_atom": 11, "magnetic_order": "none"}, "notes_on_the_results": {"notes": ["Every transition is moved up by 0.41 eV, which makes the least direct gap 2.92 eV, as in HSE06. The band gap in HSE06 is 2.37 eV, and without phonons nothing is absorbed between the two.", "The transition across r²SCAN+rVV10's least direct gap, at the zone-boundary point k = (0, 0.5, 1), is allowed: its Kane energy 2|p|²/m is 1.61 eV, as a mean over polarisations (2.4 across c and 0.00 along c).", "Some polarisation reaches 1 per μm at 2.92 eV, and at 3.13 eV all of them do, a spread of 0.21 eV. By axis, it is first reached at 2.92 eV across c and 3.13 eV along c.", "Up to 10 eV, the mean ε₂, smoothed by 0.1 eV, has peaks of 7.6 at 3.4 eV, 6.7 at 4.1 eV and 8.6 at 6.4 eV.", "The mean index rises by 0.2316 from 656 to 486 nm, for an Abbe number of 6.8, which doesn't count, since with phonons the crystal would absorb some of that light across its indirect gap.", "Sunlight (AM1.5G) offers 7.9 mA/cm² above the band gap of 2.37 eV, of which a film 500 nm thick on a mirror, with no reflection at its front, absorbs 2.3 by direct transitions. With only the radiative loss of a perfect absorber with that gap, a film's efficiency would be 4.3%. With so indirect a gap a real film also absorbs with a phonon's help, as silicon does, and could be far more efficient.", "Spin–orbit coupling, which is left out, narrows the least direct gap by 0.15 eV, and may move the onsets by as much."]}, "run_times": {"this_property": ["HSE06 single point with band energies (4 atoms, 64 k-points, bands at 2 k-points): 10 s on 16 vCPUs (AMD EPYC).", "r²SCAN+rVV10 single point with independent-particle optics (4 atoms, 108 k-points, 63 bands, k·p interpolation between the k-points): 38 s on 4 vCPUs (Intel Xeon).", "r²SCAN+rVV10 single point with independent-particle optics (4 atoms, 108 k-points, 1 k-point for the optics, 23 empty bands): 29 s on 4 vCPUs (Intel Xeon).", "Together these used 7.1 vCPU-minutes."]}}